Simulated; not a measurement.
{"formula": "CaCu2Si2", "space_group": "I4/mmm", "property": "plasma frequency and Fermi velocity", "method": {"name": "r²SCAN", "program": "The DFT code and BoltzTraP2 26.3.1", "known_error": "In our tests on 28 metals, its plasma frequencies missed the measured ones by 13% in the median and were mostly too high, most of all in the magnets Fe and FeSn, at 1.7 and 2.6 times the measured."}, "notes": ["BoltzTraP2 interpolated the bands from 264 irreducible k-points. The sums over the Fermi surface are at 300 K, without spin–orbit coupling. The plasma frequency is Drude's, unscreened. All electrons are taken to have one mean free path λ, which isn't calculated. Correlations that make electrons heavier are left out."], "values": {"plasma_frequency_eV": 5.96, "rms_fermi_velocity_1e5_m_per_s": 8.73, "resistivity_times_mean_free_path_1e-16_ohm_m2": 12.3, "lowest_plasma_frequency_eV": 5.58, "highest_plasma_frequency_eV": 6.66, "resistivity_times_mean_free_path_along_best_axis_1e-16_ohm_m2": 9.92, "resistivity_times_mean_free_path_along_worst_axis_1e-16_ohm_m2": 13.9}, "structure": {"cell": {"a": 4.044, "c": 9.818}, "sites": [["Ca", "2a", 0, 0, 0], ["Cu", "4d", 0, 0.5, 0.25], ["Si", "4e", 0, 0, 0.3793]], "relaxed_in": "r²SCAN", "starting_structure": "a measured one from the Crystallography Open Database"}, "ground_state": {"method": "r²SCAN", "program": "dft", "energy_above_hull_meV_per_atom": 0, "magnetic_order": "none"}, "notes_on_the_results": {"notes": ["The plasma frequency is 5.58 eV in the ab plane and 6.66 along c, with a root mean square of 5.96.", "The resistivity times λ is 13.9 × 10⁻¹⁶ Ω m² in the ab plane and 9.92 along c, with a harmonic mean of 12.3."]}, "run_times": {"this_property": ["r²SCAN single point with band energies, 3 runs (5 atoms, 576 k-points): from 4 s (bands at 89 k-points) to 14 s (bands at 320 k-points) on 4 vCPUs, summing to 24 s.", "BoltzTraP2, band interpolation and Boltzmann transport, 2 runs (5 atoms, 3 bands): 7 s (264 irreducible k-points) and 10 s (89 irreducible k-points) on 4 vCPUs (Intel Xeon).", "Together these used 2.7 vCPU-minutes."]}}